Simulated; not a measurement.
{"subject": "A step of wet etching: the Si–Si bond of SiH–Si at a corner of a ten-atom cage cut from silicon and capped with H, as on a (111) face, attacked in water by HF₂⁻ with NH₄⁺, with 3 further water molecules", "context": "The cluster is a free molecule that stands for one site of silicon, with no lattice to hold it. The etchant is met in buffered HF. Clusters and etchants are crossed systematically, so this needn't be a workable etch, and one step's rate isn't a film's etch rate.", "cluster_smiles": "[SiH2]1[SiH]2[SiH2][SiH]3[SiH2][SiH]1[SiH2][SiH:1]([SiH2]2)[SiH2:2]3", "etchant_smiles": "[F-:3].F.[NH4+]", "numbered_atoms": "1 is the centre, 2 leaves it, and 3 or an atom like it attacks. Protons on N, O, S and halogens are free to move, so the names are of the starting forms.", "total_charge": 0, "method": {"search": "A learned potential (OrbMol-v2), with a correction for the solvent that we fitted to DFT, searched at random for the complexes, intermediates and saddles, with protons passing directly or by way of the other molecules. It kept only paths on which the named etchant breaks the named bond, though a water may bind the centre too, and which leave the cluster's other bonds whole. So an attack by another of the molecules, on another bond or on a capping group may be faster. Most of that search ran on a quicker network that we taught to copy the potential, which then refined the lowest. All structures are closed shells, so no path by way of radicals, or of the solid's own electrons and holes, was searched.", "structures_and_vibrations": "B3LYP-D4 in PySCF, in a C-PCM continuum of water with SMD's radii (but at least 2 Å for metals), then converged the lowest candidates, followed each saddle downhill to both its ends by relaxations in short steps, and gave the vibrations, by differences of its forces. Its basis is def2-SVP on H to F, and def2-TZVP on heavier atoms without the main groups' f functions, with diffuse functions on N, chalcogens and halogens. Every structure, vibration and energy here is from DFT or beyond. ", "energies": "Final energies are single points by PySCF, in the def2-TZVPD basis with density fitting, in SMD's continuum of water at 25 °C, with SMD18's radii for Br and I and at least 2 Å for each metal. Elements past Kr have def2's scalar-relativistic core potentials, and there is no other relativity, no spin–orbit coupling and no counterpoise correction. The second continuum is C-PCM, with 1.2 times the van der Waals radii (1.32 Å for H, and at least 2.4 Å for metals) and no surface tensions. The values in a vacuum are on the same structures. There most ions with two or more negative charges don't bind their last electrons, which only the basis holds in. CCSD(T) is a composite estimate of its basis limit in a vacuum, with ωB97M-V's solvation energy added: Hartree–Fock in quadruple zeta, MP2's correlation extrapolated from triple and quadruple zeta (both by PySCF), and Psi4's DLPNO-CCSD(T) less its local MP2 in triple zeta, with its normal cut-offs, but for a tight one on pairs and looser ones on triples. The bases are jun-cc-pV(n+d)Z for H, B to F and Al to Cl, cc-pwCVnZ for the d block, and aug-cc-pwCVnZ less its highest diffuse shell for the heavier p block, with core potentials from Cu on. The d block's outer cores and the heavier p block's d shells are correlated, and other cores are frozen. On 14 small reactions of ours, the local approximation was 0.014 eV (0.6% of their mean size) from canonical CCSD(T) on average, and at most 0.04 eV (3%), and bound every complex a little too weakly.", "charges_and_bond_orders": "Charges, Wiberg's bond orders (both in intrinsic atomic orbitals) and frontier levels are ωB97M-V's in SMD. Atoms are numbered by their lines in that point's own structure, and angles are in degrees.", "free_energies": "A free energy adds to each method's energy the zero-point and thermal terms of a rigid rotor and harmonic oscillator, with Grimme's free-rotor entropy for soft modes, at 1 mol/L. Each state is the lowest arrangement that was found for it, with no symmetry number or entropy of conformers, so values are for one bond. Changes of conformer and of hydrogen bonds, the moves of protons away from an intermediate's centre or within the reactants' and products' complexes, and a metal's uptake of water are all taken to be fast.", "barriers_and_rates": "The barrier is the largest rise in free energy along the path, from the separate reactants, their complex, or any intermediate that is reached before that rise's top. B3LYP-D4, with estimated thermal terms, judges which minima off the path are so reached. But where such a minimum seemed deep enough to raise the barrier, and its way in lay within about 30 kJ/mol of that top, ωB97M-V at 25 °C settles it for all methods. Every method's barrier is along the path that is lowest by ωB97M-V, which needn't be its own lowest. Rates are Eyring's, with no tunnelling or recrossing. The continuum is that of pure water at 25 °C at every temperature, which is a rough stand-in for a hot or concentrated bath, and its own entropy is counted in the energy. Bringing molecules together costs a gas's entropy here, so a barrier from the separate reactants probably grows too fast with temperature, by roughly 15 kJ/mol in 100 K, and these rates give no reliable activation energy."}, "known_errors": "These calculations missed their check against measurements, in every method. On 31 measured rates of molecules in water, ωB97M-V's barriers are 13 kJ/mol (17%) off on average, which is over a hundredfold in rate. It orders 49 of 53 clearly different pairs of molecules' rates rightly, but its differences are about as far off as the measured ones are large. Against 19 etch rates of Si, Ge and their compounds, each taken as one site's barrier, it's 27 kJ/mol (30%) off, and orders only 16 of 21 clear pairs rightly, so it doesn't predict selectivities. Its 22 activation energies are 30 kJ/mol (51%) too low on average. No molecule tested an oxidation, fluoride's attack on Si, or any bond of Si or Ge but Si–O, and nothing tested HfO₂, ZrO₂, a low-k film or any III–V compound but AlN. For Si–Si and Si–H bonds, ωB97M-V's barriers are 4 kJ/mol (5%) off on average against five etch rates of silicon, in baths with no oxidant. In our own tests, three new searches in place of the one, with an earlier and less thorough way of following them up, moved 102 barriers by 4 kJ/mol (6%) on average, 13 of them by over 10, and by at most 26. Converging and vibrating the structures again in a triple-zeta basis on every atom moved 21 smaller cases' barriers by 1.2 kJ/mol (1.4%) on average, and by at most 4. The forces leave out the grid's response. Adding it, on a finer grid, moved 34 structures' free energies by 0.3 kJ/mol on average (0.4% of a typical barrier), and by at most 3.", "separate_reactants": {"about": "The zero of every level is the cluster alone at 1 mol/L, and the etchant together with its waters at 1 mol/L, each in the continuum. That leaves out the coming together of HF₂⁻ and NH₄⁺ from a dilute bath, whose free energy is +11 kJ/mol by ωB97M-V at 1 mol/L, from three waters round each.", "cluster": {"centre": "Si8", "centre's_charge": 0.03, "centre's_neighbours": [{"atoms": "Si8–Si10", "group": "SiH₂(Si), which leaves", "length_ang": 2.347, "bond_order": 0.99, "charge": 0.24}, {"atoms": "Si8–Si7", "group": "SiH₂(Si)", "length_ang": 2.347, "bond_order": 0.99, "charge": 0.24, "angle_from_the_leaving_atom": 109}, {"atoms": "Si8–Si9", "group": "SiH₂(Si)", "length_ang": 2.347, "bond_order": 0.99, "charge": 0.24, "angle_from_the_leaving_atom": 109}, {"atoms": "Si8–H22", "group": "H", "length_ang": 1.492, "bond_order": 0.96, "charge": -0.08, "angle_from_the_leaving_atom": 110}], "highest_filled_eV": -9.508, "lowest_empty_eV": 0.382}, "etchant_with_its_waters": {"molecules": "HF₂⁻ + NH₄⁺ + 3 H₂O", "highest_filled_eV": -11.541}}, "mechanism": "associative: the centre takes a new group, and the bond breaks afterwards", "lowest_path_found": [{"point": "the reactants' complex", "molecules": "Si₁₀H₁₆ + HF₂⁻ + NH₄⁺ + 3 H₂O", "free_energy_at_25_C_kJ_per_mol": {"ωB97M-V": 29.8, "PBE0-D3(BJ)": 26.3, "r²SCAN-D4": 31.4, "LC-ωPBE-D3(BJ)": 24.6, "ωB97M-V in C-PCM": 36.7}, "energy_without_thermal_terms_by_ωB97M-V_kJ_per_mol": -22.6, "centre": "Si8", "centre's_charge": 0.04, "centre's_neighbours": [{"atoms": "Si8–Si10", "group": "SiH₂(Si), which leaves", "length_ang": 2.346, "bond_order": 0.99, "charge": 0.23}, {"atoms": "Si8–Si7", "group": "SiH₂(Si)", "length_ang": 2.347, "bond_order": 0.99, "charge": 0.24, "angle_from_the_leaving_atom": 110}, {"atoms": "Si8–Si9", "group": "SiH₂(Si)", "length_ang": 2.347, "bond_order": 0.99, "charge": 0.24, "angle_from_the_leaving_atom": 108}, {"atoms": "Si8–H28", "group": "H", "length_ang": 1.492, "bond_order": 0.96, "charge": -0.08, "angle_from_the_leaving_atom": 110}]}, {"point": "saddle 1", "what": "Between the two ends of its descents, Si8–F11 forms, H42 moves from O16 to F12 and H43 moves from F11 to O16.", "unstable_mode_per_cm": "98i", "that_mode_mostly_changes": ["Si8–F11", "F11–H43"], "free_energy_at_25_C_kJ_per_mol": {"ωB97M-V": 76.7, "PBE0-D3(BJ)": 77.1, "r²SCAN-D4": 74.7, "LC-ωPBE-D3(BJ)": 81.1, "ωB97M-V in C-PCM": 82.9}, "energy_without_thermal_terms_by_ωB97M-V_kJ_per_mol": 19.5, "centre": "Si8", "centre's_charge": 0.29, "centre's_neighbours": [{"atoms": "Si8–Si10", "group": "SiH₂(Si), which leaves", "length_ang": 2.447, "bond_order": 0.83, "charge": 0.08}, {"atoms": "Si8–Si7", "group": "SiH₂(Si)", "length_ang": 2.344, "bond_order": 0.97, "charge": 0.21, "angle_from_the_leaving_atom": 95}, {"atoms": "Si8–Si9", "group": "SiH₂(Si)", "length_ang": 2.343, "bond_order": 0.97, "charge": 0.23, "angle_from_the_leaving_atom": 96}, {"atoms": "Si8–F11", "group": "F", "length_ang": 2.057, "bond_order": 0.2, "charge": -0.68, "hydrogen_bonds_accepted": 1, "angle_from_the_leaving_atom": 175}, {"atoms": "Si8–H28", "group": "H", "length_ang": 1.487, "bond_order": 0.91, "charge": -0.13, "angle_from_the_leaving_atom": 91}], "other_changing_bonds": [{"atoms": "F11–H43", "length_ang": 1.469, "bond_order": 0.18}, {"atoms": "F12–H42", "length_ang": 1.239, "bond_order": 0.33}, {"atoms": "O16–H42", "length_ang": 1.124, "bond_order": 0.51}, {"atoms": "O16–H43", "length_ang": 1.024, "bond_order": 0.66}], "other_imaginary_modes_counted_as_real_per_cm": ["24i"]}, {"point": "intermediate 1", "what": "an adduct", "molecules": "Si₁₀H₁₆F⁻ + HF + NH₄⁺ + 3 H₂O", "free_energy_at_25_C_kJ_per_mol": {"ωB97M-V": 68.6, "PBE0-D3(BJ)": 70.8, "r²SCAN-D4": 71.3, "LC-ωPBE-D3(BJ)": 77.1, "ωB97M-V in C-PCM": 75.9}, "energy_without_thermal_terms_by_ωB97M-V_kJ_per_mol": 7.4, "centre": "Si8", "centre's_charge": 0.39, "centre's_neighbours": [{"atoms": "Si8–Si10", "group": "SiH₂(Si), which leaves", "length_ang": 2.349, "bond_order": 0.96, "charge": 0.2}, {"atoms": "Si8–Si7", "group": "SiH₂(Si)", "length_ang": 2.496, "bond_order": 0.77, "charge": 0.04, "angle_from_the_leaving_atom": 92}, {"atoms": "Si8–Si9", "group": "SiH₂(Si)", "length_ang": 2.349, "bond_order": 0.96, "charge": 0.2, "angle_from_the_leaving_atom": 123}, {"atoms": "Si8–F11", "group": "F", "length_ang": 1.891, "bond_order": 0.27, "charge": -0.67, "hydrogen_bonds_accepted": 1, "angle_from_the_leaving_atom": 90}, {"atoms": "Si8–H28", "group": "H", "length_ang": 1.495, "bond_order": 0.9, "charge": -0.14, "angle_from_the_leaving_atom": 118}]}, {"point": "held point 1", "what": "No lower saddle was found for this part, in which Si8–Si10 breaks. In its place this is the structure relaxed with Si8–Si10 held apart, from which DFT falls to the bonded side when it's let go.", "force_left_on_that_bond_eV_per_ang": 0.14, "free_energy_at_25_C_kJ_per_mol": {"ωB97M-V": 115.4, "PBE0-D3(BJ)": 125.2, "r²SCAN-D4": 122.1, "LC-ωPBE-D3(BJ)": 140.8, "ωB97M-V in C-PCM": 122.8}, "energy_without_thermal_terms_by_ωB97M-V_kJ_per_mol": 66.2, "centre": "Si8", "centre's_charge": 0.73, "centre's_neighbours": [{"atoms": "Si8–Si10", "group": "SiH₂(Si), which leaves", "length_ang": 4.215, "bond_order": 0.03, "charge": -0.33}, {"atoms": "Si8–Si7", "group": "SiH₂(Si)", "length_ang": 2.355, "bond_order": 0.97, "charge": 0.19, "angle_from_the_leaving_atom": 70}, {"atoms": "Si8–Si9", "group": "SiH₂(Si)", "length_ang": 2.356, "bond_order": 0.97, "charge": 0.2, "angle_from_the_leaving_atom": 71}, {"atoms": "Si8–F12", "group": "F", "length_ang": 1.658, "bond_order": 0.58, "charge": -0.6, "hydrogen_bonds_accepted": 0, "angle_from_the_leaving_atom": 167}, {"atoms": "Si8–H28", "group": "H", "length_ang": 1.49, "bond_order": 0.92, "charge": -0.14, "angle_from_the_leaving_atom": 88}], "other_imaginary_modes_counted_as_real_per_cm": ["4i"]}, {"point": "intermediate 2", "what": "an intermediate with the bond broken and a new group on the centre", "molecules": "Si₁₀H₁₆F⁻ + HF + NH₄⁺ + 3 H₂O", "free_energy_at_25_C_kJ_per_mol": {"ωB97M-V": 104.2, "PBE0-D3(BJ)": 108.5, "r²SCAN-D4": 109.8, "LC-ωPBE-D3(BJ)": 122.4, "ωB97M-V in C-PCM": 113.2}, "energy_without_thermal_terms_by_ωB97M-V_kJ_per_mol": 50.5, "centre": "Si8", "centre's_charge": 0.68, "centre's_neighbours": [{"atoms": "Si8–Si10", "group": "SiH₂(Si), which leaves", "length_ang": 3.507, "bond_order": 0.06, "charge": -0.25}, {"atoms": "Si8–Si7", "group": "SiH₂(Si)", "length_ang": 2.354, "bond_order": 0.96, "charge": 0.22, "angle_from_the_leaving_atom": 85}, {"atoms": "Si8–Si9", "group": "SiH₂(Si)", "length_ang": 2.355, "bond_order": 0.97, "charge": 0.2, "angle_from_the_leaving_atom": 81}, {"atoms": "Si8–F12", "group": "F", "length_ang": 1.689, "bond_order": 0.52, "charge": -0.6, "hydrogen_bonds_accepted": 1, "angle_from_the_leaving_atom": 165}, {"atoms": "Si8–H28", "group": "H", "length_ang": 1.482, "bond_order": 0.92, "charge": -0.14, "angle_from_the_leaving_atom": 66}]}, {"point": "saddle 2", "what": "Between the two ends of its descents, H33 moves from F12 to O15 and H40 moves from O15 to Si10.", "unstable_mode_per_cm": "372i", "that_mode_mostly_changes": ["Si10–H40", "F12–H33", "O15–H40", "O15–H33"], "free_energy_at_25_C_kJ_per_mol": {"ωB97M-V": 112.6, "PBE0-D3(BJ)": 117.4, "r²SCAN-D4": 112.2, "LC-ωPBE-D3(BJ)": 127.8, "ωB97M-V in C-PCM": 126.8}, "energy_without_thermal_terms_by_ωB97M-V_kJ_per_mol": 74.5, "centre": "Si8", "centre's_charge": 0.71, "centre's_neighbours": [{"atoms": "Si8–Si10", "group": "SiH₂(Si), which leaves", "length_ang": 3.697, "bond_order": 0.04, "charge": -0.14}, {"atoms": "Si8–Si7", "group": "SiH₂(Si)", "length_ang": 2.357, "bond_order": 0.96, "charge": 0.2, "angle_from_the_leaving_atom": 82}, {"atoms": "Si8–Si9", "group": "SiH₂(Si)", "length_ang": 2.358, "bond_order": 0.96, "charge": 0.2, "angle_from_the_leaving_atom": 76}, {"atoms": "Si8–F11", "group": "F", "length_ang": 1.667, "bond_order": 0.56, "charge": -0.61, "hydrogen_bonds_accepted": 0, "angle_from_the_leaving_atom": 172}, {"atoms": "Si8–H28", "group": "H", "length_ang": 1.487, "bond_order": 0.92, "charge": -0.14, "angle_from_the_leaving_atom": 70}], "other_changing_bonds": [{"atoms": "Si10–H40", "length_ang": 2.001, "bond_order": 0.36}, {"atoms": "F12–H33", "length_ang": 1.24, "bond_order": 0.32}, {"atoms": "O15–H33", "length_ang": 1.126, "bond_order": 0.51}, {"atoms": "O15–H40", "length_ang": 1.109, "bond_order": 0.54}], "other_imaginary_modes_counted_as_real_per_cm": ["21i"]}, {"point": "the products' complex", "molecules": "Si₁₀H₁₇F₂⁻ + NH₄⁺ + 3 H₂O", "free_energy_at_25_C_kJ_per_mol": {"ωB97M-V": -41.6, "PBE0-D3(BJ)": -7.9, "r²SCAN-D4": -24.0, "LC-ωPBE-D3(BJ)": -21.0, "ωB97M-V in C-PCM": -32.7}, "energy_without_thermal_terms_by_ωB97M-V_kJ_per_mol": -96.2, "centre": "Si8", "centre's_charge": 0.82, "centre's_neighbours": [{"atoms": "Si8–Si10", "group": "SiH₃(Si), which leaves", "length_ang": 6.953, "bond_order": 0, "charge": 0.42}, {"atoms": "Si8–Si7", "group": "SiH₂(Si)", "length_ang": 2.355, "bond_order": 0.95, "charge": 0.18}, {"atoms": "Si8–Si9", "group": "SiH₂(Si)", "length_ang": 2.354, "bond_order": 0.95, "charge": 0.19}, {"atoms": "Si8–F11", "group": "F", "length_ang": 1.88, "bond_order": 0.34, "charge": -0.63, "hydrogen_bonds_accepted": 2}, {"atoms": "Si8–F12", "group": "F", "length_ang": 1.769, "bond_order": 0.42, "charge": -0.68, "hydrogen_bonds_accepted": 0}, {"atoms": "Si8–H28", "group": "H", "length_ang": 1.487, "bond_order": 0.91, "charge": -0.17}], "imaginary_modes_counted_as_real_per_cm": ["20i"]}], "barrier": {"at_25_C_kJ_per_mol": {"ωB97M-V": 115.4, "PBE0-D3(BJ)": 125.2, "r²SCAN-D4": 122.1, "LC-ωPBE-D3(BJ)": 140.8, "ωB97M-V in C-PCM": 126.8}, "range_over_the_methods_kJ_per_mol": 25.4, "that_range_as_percent_of_ωB97M-V's_barrier": 22, "by_ωB97M-V_it_runs": "from the separate reactants to held point 1", "its_parts_by_ωB97M-V_kJ_per_mol": {"energy_in_a_vacuum": 104.1, "the_continuum": -37.9, "zero_point_energy": -0.3, "thermal_enthalpy": 2.8, "minus_T_times_entropy": 46.7}}, "rates": [{"celsius": 25, "barrier_by_ωB97M-V_kJ_per_mol": 115.4, "log10_of_the_rate_per_second_with_1_mol_per_L_of_etchant_with_its_parts_together": {"ωB97M-V": -7.4, "PBE0-D3(BJ)": -9.1, "r²SCAN-D4": -8.6, "LC-ωPBE-D3(BJ)": -11.9, "ωB97M-V in C-PCM": -9.4}}, {"celsius": 80, "barrier_by_ωB97M-V_kJ_per_mol": 124.9, "log10_of_the_rate_per_second_with_1_mol_per_L_of_etchant_with_its_parts_together": {"ωB97M-V": -5.6, "PBE0-D3(BJ)": -7.1, "r²SCAN-D4": -6.6, "LC-ωPBE-D3(BJ)": -9.4, "ωB97M-V in C-PCM": -7.3}}], "another_path": {"mechanism": "direct: no adduct of the new group was found to lie on the path", "points": ["the reactants' complex", {"point": "saddle 3", "what": "Between the two ends of its descents, Si8–F12 forms and Si8–Si10 breaks.", "unstable_mode_per_cm": "89i", "that_mode_mostly_changes": ["Si8–Si10"], "free_energy_at_25_C_kJ_per_mol": {"ωB97M-V": 118.6, "PBE0-D3(BJ)": 128.1, "r²SCAN-D4": 127.6, "LC-ωPBE-D3(BJ)": 142.9, "ωB97M-V in C-PCM": 127.4}, "energy_without_thermal_terms_by_ωB97M-V_kJ_per_mol": 63.1, "centre": "Si8", "centre's_charge": 0.73, "centre's_neighbours": [{"atoms": "Si8–Si10", "group": "SiH₂(Si), which leaves", "length_ang": 3.65, "bond_order": 0.06, "charge": -0.32}, {"atoms": "Si8–Si7", "group": "SiH₂(Si)", "length_ang": 2.349, "bond_order": 0.97, "charge": 0.2, "angle_from_the_leaving_atom": 72}, {"atoms": "Si8–Si9", "group": "SiH₂(Si)", "length_ang": 2.348, "bond_order": 0.97, "charge": 0.19, "angle_from_the_leaving_atom": 73}, {"atoms": "Si8–F12", "group": "F", "length_ang": 1.658, "bond_order": 0.58, "charge": -0.59, "hydrogen_bonds_accepted": 1, "angle_from_the_leaving_atom": 83}, {"atoms": "Si8–H28", "group": "H", "length_ang": 1.499, "bond_order": 0.89, "charge": -0.16, "angle_from_the_leaving_atom": 176}]}, "intermediate 2", "saddle 2", "the products' complex"], "barrier_at_25_C_kJ_per_mol": {"ωB97M-V": 118.6, "PBE0-D3(BJ)": 128.1, "r²SCAN-D4": 127.6, "LC-ωPBE-D3(BJ)": 142.9, "ωB97M-V in C-PCM": 127.4}}, "net_reaction": {"about": "That bond's reaction with the neutral reagent, between separate molecules in the continuum with no explicit water, each at 1 mol/L but for water, which is pure. Against eight measured equilibria, ωB97M-V's net reactions are 28 kJ/mol (109%) too favourable for the four in which HF replaces a borate's OH, and 6 (47%) off on average for the rest. Against the NBS tables (Wagman et al., J. Phys. Chem. Ref. Data 11, Suppl. 2, 1982), ωB97M-V in SMD hydrates a lone HF 14 kJ/mol (43%) too weakly, and a water 4 kJ/mol (16%) too strongly, which by itself makes the side with HF too high.", "smiles": "F + [SiH2]1[SiH]2[SiH2][SiH]3[SiH2][SiH]1[SiH2][SiH]([SiH2]2)[SiH2]3 >> F[SiH]1[SiH2][SiH]2[SiH2][SiH]([SiH3])[SiH2][SiH]([SiH2]1)[SiH2]2", "free_energy_at_25_C_kJ_per_mol": {"ωB97M-V": -56.3, "PBE0-D3(BJ)": -34.9, "r²SCAN-D4": -51.8, "LC-ωPBE-D3(BJ)": -38.6, "CCSD(T)": -46.2, "ωB97M-V in C-PCM": -55.8}, "energy_without_thermal_terms_by_ωB97M-V_kJ_per_mol": -82.7}, "starts_in_the_search": 9297, "doubts": ["Some of these results are doubtful; see the notes after them."], "series": ["A bond at a corner of a ten-atom cage cut from silicon and capped with H, as on a (111) face, in which what changes is the centre's groups", "Si–Si bonds of a centre with H in cages cut from silicon, in which what changes is the site", "MH–M′ in a ten-atom cage, as on a (111) face, in which what changes is the elements", "SiH–Si at a corner of a ten-atom cage cut from silicon and capped with H, as on a (111) face with each etchant"], "notes_on_the_results": {"doubts": ["The highest point of the climb is held point 1, and no saddle, so the barrier is only a rough one."]}, "run_times": ["search by a learned potential (OrbMol-v2) plus a model of solvation (43 atoms): 1,171 s on 32 vCPUs (AMD EPYC).", "convergence of saddles, with the descents to their ends, by B3LYP-D4 in C-PCM water, in PySCF, 5 runs (43 atoms): 2,761 to 4,826 s each on 32 vCPUs (AMD EPYC, Intel Xeon).", "relaxation of the lowest candidates by B3LYP-D4 in C-PCM water, in PySCF, 4 runs (43 atoms): 1,562 to 2,230 s each on 32 vCPUs (AMD EPYC).", "vibrations by B3LYP-D4 in C-PCM water, in PySCF, 29 runs (26 to 43 atoms): 543 to 2,302 s each on 32 vCPUs (AMD EPYC, Intel Xeon).", "def2-TZVPD single points in PySCF, in four functionals in SMD water, and in ωB97M-V also in C-PCM and a vacuum, 10 runs (43 atoms): 974 to 1,571 s each on 16 vCPUs (AMD EPYC, Intel Xeon).", "search by a learned potential (OrbMol-v2) plus a model of solvation, 3 runs (17 to 28 atoms): 37 to 483 s each on 16 vCPUs (AMD EPYC).", "relaxation of the lowest candidates by B3LYP-D4 in C-PCM water, in PySCF, 2 runs (26 to 28 atoms): 52 to 482 s each on 16 vCPUs (AMD EPYC).", "relaxation of the lowest candidates by B3LYP-D4 in C-PCM water, in PySCF, 2 runs (2 to 17 atoms): 12 to 150 s each on 4 vCPUs (AMD EPYC).", "vibrations by B3LYP-D4 in C-PCM water, in PySCF (17 atoms): 161 s on 16 vCPUs (AMD EPYC).", "search by a learned potential (OrbMol-v2) plus a model of solvation (2 atoms): 11 s on 4 vCPUs (AMD EPYC).", "vibrations by B3LYP-D4 in C-PCM water, in PySCF (2 atoms): 7 s on 4 vCPUs (AMD EPYC).", "def2-TZVPD single points in PySCF, in four functionals in SMD water, and in ωB97M-V also in C-PCM and a vacuum, 3 runs (2 to 26 atoms): 11 to 874 s each on 4 vCPUs (AMD EPYC).", "def2-TZVPD single points in PySCF, in four functionals in SMD water, and in ωB97M-V also in C-PCM and a vacuum (28 atoms): 506 s on 8 vCPUs (AMD EPYC)."]}